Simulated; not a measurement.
{"formula": "NpOBr4", "space_group": "I4/m", "property": "relaxed structure and formation energy", "method": {"name": "r²SCAN+rVV10", "program": "dft", "known_error": "On compounds of Pa to Cm in our tests, with or without rVV10, it missed over 50 measured formation enthalpies by 0.07 to 0.08 eV per atom and 147 volumes by 2.2% on average."}, "notes": ["A learned potential took the relaxation's first steps, and DFT finished it. No distortion of lower symmetry was looked for, except any that an order of spins or orbitals brings, so the crystal may be unstable against one.", "The values with spin–orbit coupling rest on a further run, with no atom moved and the spins started along c. All the others leave it out. With Pa to Cm we haven't tested the coupling's effect on the formation energy against measurement, and it can differ much between functionals and between programs.", "The hull is built from a list of measured and predicted phases of these elements, in the same method. Most of those were relaxed by a learned potential and then loosely by DFT, which in a few left the potential's cell as it was.", "In our tests the cohesive energies of Th to Cm missed by up to 1 eV per atom.", "The formation energy is relative to α-Np, O₂ molecules and solid Br₂.", "Our list of phases has no other structure of this formula, so none was compared.", "A partly filled 5f shell has several states in r²SCAN, and a calculation can end in one that is up to 0.1 eV per atom above the lowest, with another gap and another ranking of the magnetic orders.", "The moments on neptunium are the spins alone, without the orbital moment, which opposes the spin and is usually as large or larger. The real moments on neptunium, and their order, may be quite different, or they may vanish.", "Neptunium has no stable isotope, so this crystal is radioactive.", "Its gap is called direct or indirect in the zone of the magnetic cell, which is twice as large as the crystal's primitive cell and folds its bands. r²SCAN puts the filled 5f levels of neptunium too high and the empty ones too low, so the real gap may be much wider than r²SCAN's, as it was by 1.5 to 2 eV in our tests of three dioxides.", "With spin–orbit coupling a gap in r²SCAN+rVV10 is usually too narrow, so it needn't be nearer the real one than the gap without.", "r²SCAN+rVV10 can choose the wrong magnetic order, or give one to a crystal that really has none."], "values": {"formation_energy_eV_per_atom": -1.533, "energy_above_hull_meV_per_atom": 60, "cohesive_energy_eV_per_atom": 3.81, "band_gap_eV": 1.08, "gap_is_direct": false, "least_direct_gap_eV": 1.12, "density_g_per_cm3": 5.33, "volume_Å3_per_atom": 29.73, "magnetic_order": "antiferromagnetic", "kind_of_order_is_decided_in_this_method": true, "net_moment_μB_per_formula_unit": 0.0, "formation_energy_with_spin_orbit_eV_per_atom": -1.575, "band_gap_with_spin_orbit_eV": 0.82, "dimensions_of_bonding": 1, "is_polar": false, "nearest_neighbours_Å": {"Np–O": 2.03, "Np–Br": 2.62}, "neighbours": {"Np": "2 O at 2.03 Å (180° apart) and 4 Br at 2.62 Å [NpO₂Br₄ octahedron]", "O": "2 Np at 2.03 Å (180° apart)", "Br": "1 Np at 2.62 Å"}, "lowest_mixture_of_other_formulas": [{"formula": "NpBr4", "space_group": "I4_1/a", "share_of_atoms": 0.417, "formation_energy_eV_per_atom": -1.599, "structure_is_by_analogy": true}, {"formula": "Br2", "share_of_atoms": 0.333}, {"formula": "NpO2", "space_group": "Fm-3m", "share_of_atoms": 0.25, "formation_energy_eV_per_atom": -3.705, "structure_is_from": "the Materials Project"}], "energy_above_that_mixture_meV_per_atom": 60}, "structure": {"cell": {"a": 9.384, "c": 4.051}, "sites": [["Np", "2a", 0, 0, 0], ["O", "2b", 0, 0, 0.5], ["Br", "8h", 0.0725, 0.2697, 0]], "relaxed_in": "r²SCAN+rVV10", "before_relaxation": {"source": "a calculated one from the Alexandria database", "space_group": "I4/m", "cell": {"a": 10.52, "c": 4.096}, "sites": [["Np", "2a", 0, 0, 0], ["O", "2b", 0, 0, 0.5], ["Br", "8h", 0.063, 0.2427, 0]]}}, "notes_on_the_results": {"notes": ["Through its 2 O and 4 Br, Np shares corners with 2 Np (Np–O–Np 180°).", "The strongest bonds, judged by their lengths, form chains, and the shortest contact between those is Br–Br at 3.79 Å."]}, "run_times": {"relaxation_and_ground_state": ["The learned potential PET-OMat, first guess at the structure, which DFT may not use (6 atoms): 7 s on 4 vCPUs (Intel Xeon).", "r²SCAN+rVV10 single point, 7 runs (6 atoms): from 26 s (160 k-points, light settings) to 1.9 min (320 k-points, spin-polarised) on 4 vCPUs (Intel Xeon), summing to 6.6 min.", "r²SCAN+rVV10 single point, 15 runs (spin-polarised): from 8 s (12 atoms, 80 k-points, light settings) to 73 s (12 atoms, 96 k-points, light settings) on 16 vCPUs, summing to 8.5 min.", "r²SCAN+rVV10 relaxation (6 atoms, 48 k-points, spin-polarised, 10 steps): 4.5 min on 4 vCPUs (Intel Xeon).", "r²SCAN+rVV10 relaxation, 4 runs (spin-polarised, 2 steps): from 19 s (6 atoms, 360 k-points) to 3.2 min (12 atoms, 180 k-points) on 16 vCPUs, summing to 4.7 min.", "r²SCAN+rVV10 single point with band energies, 3 runs (12 atoms, spin-polarised): from 46 s (18 k-points, bands at 12 k-points) to 98 s (180 k-points, bands at 14 k-points) on 16 vCPUs, summing to 3.2 min.", "r²SCAN+rVV10+SOC single point with band energies, 2 runs (12 atoms, 18 k-points): 2.0 min (bands at 12 k-points) and 13 min (with a search for the band edges over many further k-points) on 16 vCPUs.", "Together these used 9.1 vCPU-hours."]}}